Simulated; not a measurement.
{"material": "amorphous SiO₂/largely crystalline HfO₂ with an oxide layer of 50% Nb and 50% Tl", "family": "dipole layers between amorphous silica and largely crystalline hafnia", "design": {"dopant": "Nb", "codopant": "Tl", "share": 50}, "added_cations_1e14_per_cm2": {"Nb": 3.63, "Tl": 3.63}, "method": "Learned potentials made this structure. NEP89 quenched the two films, and PET-MAD relaxed them, and then, with every mass set to 25 u, melted the middle of the stack at 5000 K, held it at 3200 K for 4.5 ps, cooled it to 1400 K in 9 ps and then to 100 K, and relaxed it. r²SCAN at 500 eV (PAW, Γ point, dipole correction) then relaxed it for up to 12 steps, towards 0.12 eV/Å. Atoms tagged 0 stayed where the potentials put them, and those tagged 2 moved as one body. The undoped stacks' and crystalline oxides' values were calculated beforehand in the DFT code, with the same PAW files. A threshold shift is the vacuum step of a blank, which is the same stack with a layer of HfO₂, less this stack's.", "check_against_measurements": "This method missed its check: for six elements, differences between mean shifts were 0.32 V off, where 0.25 was allowed and predicting no change gives 0.44. That supports a large change's direction, and not its size. The other quantities are unchecked. No measured shift was compared for Nb. No measured shift was compared for Tl.", "limits": "There is no silicon channel, gate metal or fixed charge, and the layer was put at the interface by hand. The potentials have no explicit long-range electrostatics. PET-MAD's energies favour large dipoles more than r²SCAN's do, so it probably exaggerates differences between layers. The slab's free faces can set its gap. The melt's height is fixed by an assumed volume for each oxide, which the added thickness mostly repeats.", "note": "This is one small glass. Its step scatters from glass to glass by 0.6 to 1.2 V, depending on the layer, so only the mean of many is a prediction. A state's shares are as the DFT code divides it among the atoms, and another division would give other shares.", "zero_of_the_shifts": "The blank only adds HfO₂ to HfO₂, which should shift nothing, yet its vacuum step lies 0.26 ± 0.05 V from that of the stack with no layer, for an unknown cause. So the zero of these shifts is unsure by about that much, and those from the blank were mostly more negative than the measured ones.", "threshold_shift_of_all_cells_V": {"mean": -0.577, "standard_error": 0.077, "cells": 125, "mean_from_the_stack_with_no_layer": -0.313}, "r2SCAN": {"vacuum_step_hafnia_less_silica_eV": -0.606, "slab_gap_eV": 3.378, "highest_filled_state_shares": {"O": 0.96, "Si": 0.0, "Hf": 0.04, "Nb": 0.0, "Tl": 0.0}, "lowest_empty_state_shares": {"O": 0.33, "Si": 0.02, "Hf": 0.04, "Nb": 0.62, "Tl": 0.01}, "threshold_shift_V": -0.817, "largest_force_left_eV_per_angstrom": 0.127, "dopants": {"Nb": {"effective_coordination_number": 4.59, "oxygen_bond_angstrom": 1.917, "share_of_its_oxygens_on_Si": 0.37, "share_of_its_oxygens_on_Hf": 0.53}, "Tl": {"effective_coordination_number": 4.36, "oxygen_bond_angstrom": 2.736, "share_of_its_oxygens_on_Si": 0.56, "share_of_its_oxygens_on_Hf": 0.33}}, "Si_O_Si_bridges": 43, "oxygens_on_one_Si": 10, "O_O_bonds": 0}, "structure_from_the_learned_potentials": {"cell_angstrom": [10.5, 10.5, 30.0], "elements": "O O Si O O O O O O Si Si O Si Si Si O O O Si O O O Si O O O Si Si O O Si O O O Si O Si O O Si O O O O O Si O Si O Si Si O O Si Si Si O O O O O Si O O O O Si Si O O O O Hf Hf O Hf O O Hf O Hf O O Hf Hf O Hf O Hf O O O O O O Hf O O O O O Hf O Hf O O Hf Hf O O Hf O O O O O O O O O Hf O O O O Hf O O Hf Hf Hf O O Hf O Hf Hf O O O O O Hf O O Nb O O Nb O O Tl O Nb O Tl O O Nb O Tl O O Tl", "tags": "10000100011111010100010000011110100100011101110110011100100100010010101011121212111122212122221111112211112121212221212212112212111122222222112211111111111111111111", "positions_angstrom": [[5.356, 4.66, 10.435], [2.27, 1.735, 8.665], [4.449, 5.534, 6.467], [8.019, 7.15, 5.474], [8.524, 3.012, 6.699], [9.772, 5.639, 10.459], [5.318, 6.712, 5.726], [0.569, 9.319, 8.915], [6.514, 10.289, 7.965], [2.815, 0.748, 9.861], [2.798, 7.051, 12.187], [5.7, 8.763, 9.895], [9.932, 2.662, 12.989], [1.569, 0.475, 12.539], [6.81, 8.898, 8.782], [6.198, 4.854, 13.001], [5.598, 1.404, 6.102], [8.329, 9.04, 9.425], [6.651, 0.181, 6.367], [6.735, 7.722, 7.672], [9.37, 0.597, 8.118], [4.051, 8.323, 16.49], [8.494, 4.187, 7.812], [1.124, 5.967, 8.59], [9.398, 8.479, 7.165], [2.342, 7.92, 7.443], [1.857, 1.486, 7.077], [10.039, 3.992, 10.319], [4.108, 1.195, 10.771], [1.606, 7.177, 16.463], [4.963, 2.001, 14.933], [7.057, 4.287, 8.512], [1.267, 3.711, 16.118], [2.818, 5.676, 6.373], [5.484, 4.293, 8.857], [10.1, 3.918, 14.009], [4.62, 2.615, 6.6], [8.17, 0.663, 5.93], [8.886, 5.684, 7.395], [5.195, 8.526, 11.393], [0.799, 1.844, 12.979], [5.907, 7.108, 11.795], [1.88, 10.378, 6.845], [3.603, 8.29, 11.517], [9.429, 3.165, 11.531], [0.912, 5.805, 10.164], [4.791, 5.529, 8.062], [10.26, 4.15, 15.631], [5.468, 9.917, 12.221], [1.972, 9.331, 8.078], [1.638, 6.504, 7.123], [4.031, 3.18, 15.621], [3.093, 0.422, 13.04], [5.326, 5.51, 11.851], [9.27, 1.555, 6.795], [6.573, 7.714, 6.052], [1.546, 6.851, 11.168], [0.367, 1.914, 6.518], [4.869, 4.063, 5.867], [5.135, 1.912, 13.276], [4.868, 2.918, 8.201], [9.285, 6.987, 6.513], [3.149, 9.836, 9.07], [8.655, 1.76, 13.415], [9.59, 3.572, 8.84], [6.321, 9.27, 5.58], [4.501, 0.756, 12.322], [9.541, 9.507, 8.421], [1.587, 0.521, 10.913], [3.066, 2.214, 6.28], [1.167, 4.195, 10.466], [0.346, 6.641, 6.122], [6.168, 1.744, 19.202], [9.522, 3.284, 18.505], [10.235, 0.524, 20.867], [3.085, 0.691, 22.988], [3.518, 5.179, 17.548], [8.334, 9.782, 22.51], [1.179, 4.882, 20.287], [6.583, 7.378, 24.523], [8.454, 10.036, 20.356], [2.952, 1.595, 17.62], [10.034, 5.875, 20.918], [4.764, 8.626, 20.474], [10.084, 5.938, 23.0], [3.08, 4.564, 24.473], [8.338, 3.274, 24.096], [9.974, 5.707, 15.951], [4.836, 8.525, 24.094], [9.876, 8.451, 17.436], [1.336, 7.054, 22.707], [4.833, 1.809, 22.703], [4.835, 7.057, 22.705], [3.082, 9.815, 24.456], [8.651, 6.424, 18.45], [8.331, 6.85, 20.302], [1.442, 7.136, 19.065], [3.022, 8.178, 21.173], [6.662, 5.771, 20.89], [9.749, 8.425, 20.454], [10.083, 7.377, 24.522], [3.084, 5.938, 23.0], [0.234, 4.93, 18.406], [3.796, 10.289, 17.065], [2.27, 3.425, 19.162], [0.223, 1.785, 18.143], [6.584, 5.941, 22.997], [10.408, 10.389, 17.439], [10.088, 2.124, 24.516], [2.318, 7.388, 13.671], [8.334, 8.528, 24.094], [4.985, 3.274, 19.484], [8.339, 4.533, 22.517], [1.338, 1.808, 22.698], [1.33, 9.78, 22.509], [7.686, 2.902, 18.905], [6.587, 9.82, 24.466], [3.029, 5.47, 20.905], [4.84, 9.781, 22.51], [10.089, 4.566, 24.474], [1.299, 8.929, 20.547], [3.084, 2.121, 24.523], [0.06, 3.164, 20.335], [1.627, 9.895, 16.179], [4.83, 4.53, 22.517], [4.834, 3.274, 24.098], [6.683, 0.648, 20.787], [6.585, 4.567, 24.468], [3.26, 7.204, 17.889], [4.875, 5.011, 20.341], [1.405, 1.585, 19.886], [7.005, 8.477, 20.254], [8.333, 7.057, 22.705], [10.086, 0.689, 22.99], [6.584, 2.127, 24.519], [1.335, 8.524, 24.094], [6.584, 0.692, 22.991], [3.087, 7.374, 24.526], [10.084, 9.818, 24.465], [8.336, 1.808, 22.703], [1.278, 10.128, 18.963], [2.839, 0.632, 20.877], [1.337, 3.273, 24.096], [1.335, 4.529, 22.514], [4.757, 6.831, 19.362], [8.018, 1.294, 15.138], [9.133, 3.303, 16.422], [0.858, 9.724, 13.232], [1.264, 8.494, 14.882], [8.577, 0.058, 18.471], [3.788, 9.131, 18.863], [8.423, 6.056, 13.005], [4.451, 0.562, 15.383], [2.79, 3.438, 17.206], [5.552, 0.443, 17.89], [7.024, 8.605, 17.074], [3.734, 5.729, 12.184], [9.632, 0.715, 15.813], [10.473, 6.713, 17.537], [10.065, 8.132, 14.737], [5.787, 5.203, 15.421], [7.287, 10.234, 14.828], [6.455, 2.398, 15.523], [8.854, 9.375, 12.734]]}, "structure_after_r2SCAN": {"cell_angstrom": [10.5, 10.5, 30.0], "elements": "O O Si O O O O O O Si Si O Si Si Si O O O Si O O O Si O O O Si Si O O Si O O O Si O Si O O Si O O O O O Si O Si O Si Si O O Si Si Si O O O O O Si O O O O Si Si O O O O Hf Hf O Hf O O Hf O Hf O O Hf Hf O Hf O Hf O O O O O O Hf O O O O O Hf O Hf O O Hf Hf O O Hf O O O O O O O O O Hf O O O O Hf O O Hf Hf Hf O O Hf O Hf Hf O O O O O Hf O O Nb O O Nb O O Tl O Nb O Tl O O Nb O Tl O O Tl", "tags": "10000100011111010100010000011110100100011101110110011100100100010010101011121212111122212122221111112211112121212221212212112212111122222222112211111111111111111111", "positions_angstrom": [[5.381, 4.583, 10.438], [2.27, 1.735, 8.665], [4.449, 5.534, 6.467], [8.019, 7.15, 5.474], [8.524, 3.012, 6.699], [9.764, 5.512, 10.503], [5.318, 6.712, 5.726], [0.569, 9.319, 8.915], [6.514, 10.289, 7.965], [2.752, 0.725, 9.876], [2.752, 6.915, 12.13], [5.729, 8.677, 9.911], [9.729, 2.3, 12.906], [1.412, 0.137, 12.479], [6.81, 8.898, 8.782], [6.005, 4.696, 13.07], [5.598, 1.404, 6.102], [8.329, 9.042, 9.418], [6.651, 0.181, 6.367], [6.735, 7.722, 7.672], [9.37, 0.597, 8.118], [3.364, 7.82, 16.262], [8.494, 4.187, 7.812], [1.124, 5.967, 8.59], [9.398, 8.479, 7.165], [2.342, 7.92, 7.443], [1.857, 1.486, 7.077], [10.064, 3.876, 10.33], [4.008, 1.17, 10.823], [1.019, 6.621, 16.321], [4.638, 1.598, 15.047], [7.057, 4.287, 8.512], [0.893, 3.315, 16.189], [2.818, 5.676, 6.373], [5.484, 4.293, 8.857], [9.925, 3.526, 13.947], [4.62, 2.615, 6.6], [8.17, 0.663, 5.93], [8.886, 5.684, 7.395], [5.156, 8.41, 11.387], [0.536, 1.402, 13.011], [5.839, 6.985, 11.82], [1.88, 10.378, 6.845], [3.564, 8.157, 11.479], [9.462, 2.902, 11.425], [0.883, 5.722, 10.149], [4.791, 5.529, 8.062], [9.92, 3.672, 15.577], [5.365, 9.819, 12.19], [1.972, 9.331, 8.078], [1.638, 6.504, 7.123], [3.702, 2.74, 15.78], [2.935, 0.17, 12.972], [5.252, 5.393, 11.866], [9.27, 1.555, 6.795], [6.573, 7.714, 6.052], [1.477, 6.794, 11.14], [0.367, 1.914, 6.518], [4.869, 4.063, 5.867], [4.903, 1.704, 13.404], [4.868, 2.918, 8.201], [9.285, 6.987, 6.513], [3.149, 9.836, 9.07], [8.346, 1.522, 13.217], [9.59, 3.572, 8.84], [6.321, 9.27, 5.58], [4.348, 0.604, 12.339], [9.541, 9.507, 8.421], [1.491, 0.419, 10.864], [3.066, 2.214, 6.28], [1.188, 4.116, 10.425], [0.346, 6.641, 6.122], [5.401, 1.269, 18.984], [8.853, 2.68, 18.321], [9.411, 0.003, 20.672], [2.291, 0.155, 22.763], [2.95, 4.749, 17.815], [7.541, 9.246, 22.285], [0.386, 4.323, 20.122], [5.79, 6.841, 24.298], [7.659, 9.513, 20.121], [2.37, 1.055, 17.545], [9.245, 5.362, 20.694], [3.986, 8.293, 20.285], [9.29, 5.402, 22.775], [2.287, 4.028, 24.248], [7.544, 2.738, 23.871], [9.416, 5.202, 15.811], [4.042, 7.989, 23.869], [9.222, 7.928, 16.956], [0.542, 6.518, 22.482], [4.039, 1.273, 22.478], [4.041, 6.52, 22.48], [2.289, 9.278, 24.231], [7.93, 6.016, 18.219], [7.5, 6.316, 20.105], [0.651, 6.651, 18.867], [2.266, 7.688, 20.939], [5.85, 5.195, 20.612], [8.912, 7.88, 20.257], [9.289, 6.84, 24.297], [2.291, 5.401, 22.775], [-0.553, 4.384, 18.259], [3.182, 9.782, 16.865], [1.535, 2.845, 19.116], [-0.399, 1.213, 18.0], [5.79, 5.405, 22.772], [9.801, 9.846, 17.246], [9.295, 1.588, 24.291], [2.305, 7.111, 13.65], [7.541, 7.992, 23.87], [4.175, 2.812, 18.973], [7.546, 3.997, 22.292], [0.545, 1.272, 22.473], [0.536, 9.244, 22.284], [6.997, 2.294, 18.665], [5.793, 9.284, 24.241], [2.243, 4.998, 20.67], [4.046, 9.245, 22.285], [9.296, 4.03, 24.249], [0.467, 8.268, 20.387], [2.291, 1.585, 24.298], [-0.718, 2.61, 20.17], [1.121, 9.409, 16.086], [4.036, 3.994, 22.292], [4.04, 2.737, 23.873], [5.889, 0.147, 20.56], [5.791, 4.031, 24.243], [2.564, 6.793, 17.76], [4.024, 4.601, 19.921], [0.63, 0.995, 19.814], [6.223, 7.97, 20.079], [7.539, 6.521, 22.48], [9.293, 0.153, 22.765], [5.791, 1.591, 24.294], [0.541, 7.988, 23.869], [5.791, 0.155, 22.766], [2.293, 6.838, 24.301], [9.29, 9.282, 24.24], [7.542, 1.272, 22.478], [0.5, 9.539, 18.887], [2.197, 0.147, 20.675], [0.544, 2.737, 23.871], [0.541, 3.993, 22.29], [4.059, 6.512, 19.235], [7.662, 0.938, 14.914], [8.736, 2.758, 16.205], [0.767, 9.306, 13.075], [1.01, 7.944, 14.803], [7.956, -0.564, 18.215], [2.967, 8.684, 18.63], [8.38, 5.715, 13.019], [4.06, 0.142, 15.324], [2.393, 2.906, 17.325], [4.937, -0.198, 17.824], [6.388, 8.276, 16.696], [3.641, 5.572, 12.052], [9.224, 0.217, 15.56], [9.73, 6.222, 17.414], [9.875, 7.536, 14.318], [5.598, 4.761, 15.476], [6.886, 9.912, 14.569], [6.128, 1.887, 15.683], [8.802, 9.05, 12.536]]}, "run_times": ["melt and quench of 2 cells with the learned potential PET-MAD, 64 runs (164 atoms): 2,164 to 11,485 s each on 4 vCPUs (AMD EPYC, Intel Xeon).", "r²SCAN relaxation, 126 runs (164 atoms): 118 to 1,470 s each on 16 vCPUs (AMD EPYC, Intel Xeon).", "HSE06 single point, 4 runs (164 atoms): 446 to 1,003 s each on 16 vCPUs (AMD EPYC, Intel Xeon)."]}